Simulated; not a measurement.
{"material": "amorphous SiO₂/largely crystalline HfO₂ with an oxide layer of 50% Al and 50% P", "family": "dipole layers between amorphous silica and largely crystalline hafnia", "design": {"dopant": "P", "codopant": "Al", "share": 50}, "added_cations_1e14_per_cm2": {"Al": 3.63, "P": 3.63}, "method": "Learned potentials made this structure. NEP89 quenched the two films, and PET-MAD relaxed them, and then, with every mass set to 25 u, melted the middle of the stack at 5000 K, held it at 3200 K for 4.5 ps, cooled it to 1400 K in 9 ps and then to 100 K, and relaxed it. r²SCAN at 500 eV (PAW, Γ point, dipole correction) then relaxed it for up to 12 steps, towards 0.12 eV/Å. Atoms tagged 0 stayed where the potentials put them, and those tagged 2 moved as one body. The undoped stacks' and crystalline oxides' values were calculated beforehand in the DFT code, with the same PAW files. A threshold shift is the vacuum step of a blank, which is the same stack with a layer of HfO₂, less this stack's. In trials with P alone, no chain of bonds joined the silica to the hafnia in 3 of 16 cells. The shift of such a cell is that of two separate faces with the oxide between them, and not of a bonded gate stack.", "check_against_measurements": "This method missed its check: for six elements, differences between mean shifts were 0.32 V off, where 0.25 was allowed and predicting no change gives 0.44. That supports a large change's direction, and not its size. The other quantities are unchecked. Measured with Al alone, in other stacks: +40 mV for each 10¹⁴/cm² (Suarez-Segovia et al., IEEE Electron Device Letters), and +0.12 V for 0.56 nm of its oxide (Zheng et al., IEEE Transactions on Electron Devices, 2022). No measured shift was compared for P.", "limits": "There is no silicon channel, gate metal or fixed charge, and the layer was put at the interface by hand. The potentials have no explicit long-range electrostatics. PET-MAD's energies favour large dipoles more than r²SCAN's do, so it probably exaggerates differences between layers. The slab's free faces can set its gap. The melt's height is fixed by an assumed volume for each oxide, which the added thickness mostly repeats.", "note": "This is one small glass. Its step scatters from glass to glass by 0.6 to 1.2 V, depending on the layer, so only the mean of many is a prediction. A state's shares are as the DFT code divides it among the atoms, and another division would give other shares.", "zero_of_the_shifts": "The blank only adds HfO₂ to HfO₂, which should shift nothing, yet its vacuum step lies 0.26 ± 0.05 V from that of the stack with no layer, for an unknown cause. So the zero of these shifts is unsure by about that much, and those from the blank were mostly more negative than the measured ones. This layer's mean shift is negative from the blank and positive from the stack with no layer, so the calculation doesn't show which way it moves a threshold.", "threshold_shift_of_all_cells_V": {"mean": -0.025, "standard_error": 0.11, "cells": 124, "mean_from_the_stack_with_no_layer": 0.246}, "r2SCAN": {"vacuum_step_hafnia_less_silica_eV": 0.879, "slab_gap_eV": 3.303, "highest_filled_state_shares": {"O": 0.94, "Si": 0.0, "Hf": 0.05, "Al": 0.0, "P": 0.0}, "lowest_empty_state_shares": {"O": 0.68, "Si": 0.32, "Hf": 0.0, "Al": 0.0, "P": 0.0}, "threshold_shift_V": -1.333, "largest_force_left_eV_per_angstrom": 0.089, "dopants": {"Al": {"effective_coordination_number": 4.3, "oxygen_bond_angstrom": 1.814, "share_of_its_oxygens_on_Si": 0.07, "share_of_its_oxygens_on_Hf": 0.67}, "P": {"effective_coordination_number": 3.96, "oxygen_bond_angstrom": 1.535, "share_of_its_oxygens_on_Si": 0.38, "share_of_its_oxygens_on_Hf": 0.38}}, "Si_O_Si_bridges": 43, "oxygens_on_one_Si": 10, "O_O_bonds": 0}, "structure_from_the_learned_potentials": {"cell_angstrom": [10.5, 10.5, 30.0], "elements": "O O Si Si Si O O O Si O O Si O O Si O Si O Si Si O O O O O Si O Si O O O O Si O Si Si O O Si O O O O Si O O O O O O Si O O Si O O O O O O Si O Si O Si Si O O O Si Si O O O O O O O Hf O O Hf O Hf O Hf Hf O Hf O Hf Hf O O Hf O O O Hf O O O O O O Hf O O Hf O O Hf O O Hf O Hf O Hf O Hf Hf Hf O Hf O Hf O O O Hf O O O O O O O O O Hf O O Hf O O O Al O P O Al P O O O Al O Al O O P O O O O O P", "tags": "111000111001100110111010000111100000001000100111101011110011111010111000221111211121221112211211222122211221112111112111122122111212121122111112111111111111111111111111", "positions_angstrom": [[3.241, 7.224, 11.834], [1.419, 0.026, 10.778], [1.724, 7.682, 12.245], [5.177, 0.056, 7.136], [10.236, 8.836, 7.522], [8.065, 0.122, 8.835], [4.197, 5.834, 18.933], [1.21, 3.718, 13.103], [6.334, 1.681, 14.139], [1.141, 4.42, 7.916], [4.697, 5.555, 5.956], [9.904, 6.414, 13.583], [6.155, 2.984, 13.168], [2.021, 5.082, 5.551], [1.091, 3.98, 6.349], [1.951, 9.112, 13.002], [4.748, 7.587, 11.27], [6.965, 6.523, 7.099], [7.864, 0.112, 10.458], [4.814, 5.014, 9.723], [0.978, 6.506, 9.388], [5.476, 10.496, 8.699], [8.805, 6.901, 9.554], [4.266, 1.364, 6.737], [8.49, 2.088, 7.106], [3.159, 6.142, 6.081], [2.283, 10.496, 5.766], [5.017, 0.05, 10.22], [9.844, 6.922, 15.059], [1.772, 2.546, 10.714], [5.438, 4.086, 10.872], [9.384, 10.019, 6.726], [2.674, 8.983, 6.279], [4.204, 9.258, 6.857], [2.622, 1.268, 6.749], [8.585, 3.684, 6.763], [8.774, 4.814, 7.943], [2.877, 6.382, 7.669], [2.237, 1.165, 9.944], [6.706, 0.15, 6.53], [2.934, 7.616, 5.398], [1.292, 8.655, 7.111], [8.857, 1.155, 11.19], [8.154, 0.487, 7.257], [1.854, 2.555, 6.171], [8.05, 9.147, 11.377], [3.186, 4.794, 9.68], [5.006, 0.731, 14.1], [5.073, 6.584, 10.06], [9.471, 7.399, 7.329], [2.196, 2.675, 12.3], [7.084, 4.106, 6.172], [8.728, 7.022, 12.537], [9.031, 1.056, 12.817], [6.374, 0.539, 10.929], [4.582, 9.103, 10.768], [10.009, 3.853, 5.916], [5.543, 4.683, 8.319], [2.863, 8.728, 16.193], [0.492, 8.042, 11.219], [10.321, 7.619, 9.804], [6.707, 2.126, 15.618], [1.219, 10.433, 12.408], [2.164, 1.002, 8.309], [5.076, 3.95, 12.466], [2.068, 5.464, 8.732], [0.263, 3.513, 15.463], [3.801, 1.071, 10.38], [3.654, 3.188, 12.544], [8.352, 6.4, 7.962], [6.032, 5.204, 6.846], [10.206, 9.215, 9.103], [9.394, 3.317, 22.958], [1.889, 10.178, 22.339], [3.291, 7.831, 20.894], [2.429, 10.354, 19.363], [9.283, 1.562, 16.746], [1.855, 7.302, 18.264], [3.331, 8.578, 22.788], [6.3, 4.354, 17.151], [4.444, 1.09, 20.827], [5.365, 7.425, 20.351], [9.973, 8.662, 24.603], [5.857, 10.085, 18.293], [1.919, 1.583, 24.264], [3.1, 1.541, 22.601], [3.592, 1.582, 19.066], [4.988, 5.696, 21.762], [7.334, 2.306, 17.505], [4.148, 3.36, 22.754], [8.706, 1.399, 22.753], [8.46, 5.346, 19.36], [10.187, 5.166, 20.842], [6.83, 4.734, 23.498], [5.878, 0.011, 21.794], [7.714, 0.325, 18.166], [9.785, 7.012, 22.717], [7.232, 7.724, 24.529], [5.956, 6.598, 23.577], [8.333, 5.796, 17.066], [9.9, 10.153, 22.463], [1.524, 3.534, 22.464], [2.0, 8.629, 24.418], [6.332, 9.397, 20.2], [2.059, 1.894, 20.689], [0.646, 6.904, 24.178], [1.743, 6.793, 22.479], [1.632, 1.319, 16.869], [5.976, 3.806, 21.78], [9.862, 1.68, 21.009], [1.912, 5.009, 24.487], [0.671, 0.022, 20.554], [6.145, 6.969, 16.877], [4.901, 5.417, 13.076], [4.369, 9.854, 15.391], [7.733, 4.421, 21.089], [8.739, 5.221, 22.719], [3.96, 0.239, 17.335], [9.835, 7.424, 16.958], [4.75, 8.344, 18.541], [1.163, 6.908, 20.192], [3.043, 5.154, 22.779], [0.531, 3.366, 24.158], [2.498, 4.871, 20.454], [8.402, 8.521, 23.124], [9.915, 1.401, 24.446], [3.624, 7.119, 17.322], [10.44, 10.486, 18.711], [8.32, 3.523, 18.655], [7.399, 10.314, 23.122], [0.503, 3.288, 20.507], [9.936, 5.192, 24.499], [0.103, 9.254, 16.63], [5.416, 8.369, 22.341], [7.464, 6.946, 22.137], [0.486, 3.24, 18.581], [3.961, 6.745, 23.839], [4.327, 0.002, 23.026], [6.756, 5.693, 15.005], [7.628, 0.835, 13.525], [1.792, 9.993, 17.502], [0.414, 8.57, 20.602], [6.815, 1.934, 22.017], [0.707, 10.251, 24.052], [7.593, 8.655, 13.944], [6.102, 9.753, 16.289], [3.795, 5.923, 15.798], [9.238, 10.345, 17.375], [9.582, 4.804, 13.598], [7.622, 8.149, 12.526], [8.274, 8.618, 16.778], [6.853, 8.279, 15.656], [6.867, 5.612, 16.566], [1.963, 1.238, 13.019], [4.768, 3.669, 20.108], [9.642, 2.416, 13.462], [0.296, 2.44, 17.021], [5.621, 1.612, 18.534], [5.016, 6.228, 14.611], [3.14, 3.533, 18.384], [6.866, 6.453, 19.507], [10.453, 3.594, 13.999], [10.192, 10.433, 12.972], [5.166, 8.05, 14.713], [0.954, 6.546, 13.1], [6.22, 7.602, 12.116], [9.973, 6.67, 18.839], [3.664, 4.499, 19.441]]}, "structure_after_r2SCAN": {"cell_angstrom": [10.5, 10.5, 30.0], "elements": "O O Si Si Si O O O Si O O Si O O Si O Si O Si Si O O O O O Si O Si O O O O Si O Si Si O O Si O O O O Si O O O O O O Si O O Si O O O O O O Si O Si O Si Si O O O Si Si O O O O O O O Hf O O Hf O Hf O Hf Hf O Hf O Hf Hf O O Hf O O O Hf O O O O O O Hf O O Hf O O Hf O O Hf O Hf O Hf O Hf Hf Hf O Hf O Hf O O O Hf O O O O O O O O O Hf O O Hf O O O Al O P O Al P O O O Al O Al O O P O O O O O P", "tags": "111000111001100110111010000111100000001000100111101011110011111010111000221111211121221112211211222122211221112111112111122122111212121122111112111111111111111111111111", "positions_angstrom": [[3.189, 7.332, 11.783], [1.353, 0.121, 10.76], [1.706, 7.797, 12.245], [5.177, 0.056, 7.136], [10.236, 8.836, 7.522], [8.065, 0.122, 8.835], [3.781, 6.143, 18.642], [1.173, 3.869, 12.969], [6.221, 1.829, 13.999], [1.141, 4.42, 7.916], [4.697, 5.555, 5.956], [9.869, 6.561, 13.54], [6.151, 3.181, 13.085], [2.021, 5.082, 5.551], [1.091, 3.98, 6.349], [1.927, 9.252, 12.959], [4.732, 7.617, 11.267], [6.965, 6.523, 7.099], [7.84, 0.199, 10.444], [4.799, 5.079, 9.696], [0.97, 6.502, 9.382], [5.476, 10.496, 8.699], [8.799, 6.901, 9.542], [4.266, 1.364, 6.737], [8.49, 2.088, 7.106], [3.159, 6.142, 6.081], [2.283, 10.496, 5.766], [5.012, 0.093, 10.226], [9.743, 7.036, 15.011], [1.773, 2.625, 10.65], [5.458, 4.175, 10.825], [9.384, 10.019, 6.726], [2.674, 8.983, 6.279], [4.204, 9.258, 6.857], [2.622, 1.268, 6.749], [8.585, 3.684, 6.763], [8.774, 4.814, 7.943], [2.877, 6.382, 7.669], [2.224, 1.216, 9.936], [6.706, 0.15, 6.53], [2.934, 7.616, 5.398], [1.292, 8.655, 7.111], [8.83, 1.258, 11.146], [8.154, 0.487, 7.257], [1.854, 2.555, 6.171], [8.027, 9.234, 11.287], [3.184, 4.79, 9.662], [4.908, 0.896, 13.779], [4.989, 6.661, 9.99], [9.471, 7.399, 7.329], [2.177, 2.8, 12.239], [7.084, 4.106, 6.172], [8.741, 7.178, 12.464], [8.982, 1.19, 12.778], [6.356, 0.656, 10.896], [4.611, 9.154, 10.795], [10.009, 3.853, 5.916], [5.543, 4.683, 8.319], [2.609, 8.998, 15.876], [0.486, 8.093, 11.192], [10.317, 7.624, 9.801], [6.413, 2.258, 15.501], [1.16, 10.561, 12.39], [2.164, 1.002, 8.309], [5.043, 4.108, 12.403], [2.068, 5.464, 8.732], [0.181, 3.748, 15.306], [3.781, 1.1, 10.364], [3.631, 3.322, 12.48], [8.352, 6.4, 7.962], [6.032, 5.204, 6.846], [10.206, 9.215, 9.103], [9.013, 3.632, 22.674], [1.507, 10.493, 22.055], [2.916, 8.131, 20.595], [2.122, 10.631, 19.104], [9.026, 1.879, 16.558], [1.366, 7.674, 17.864], [2.95, 8.893, 22.503], [6.097, 4.622, 16.89], [4.052, 1.429, 20.56], [4.987, 7.728, 20.077], [9.591, 8.976, 24.318], [5.531, 10.375, 18.021], [1.538, 1.898, 23.98], [2.718, 1.856, 22.317], [3.226, 1.889, 18.758], [4.612, 6.016, 21.48], [7.064, 2.581, 17.361], [3.767, 3.675, 22.469], [8.324, 1.714, 22.469], [8.088, 5.681, 19.123], [9.811, 5.486, 20.619], [6.448, 5.049, 23.214], [5.49, 0.335, 21.516], [7.406, 0.59, 17.916], [9.404, 7.326, 22.432], [6.85, 8.04, 24.245], [5.575, 6.913, 23.293], [8.129, 6.08, 16.876], [9.518, 10.468, 22.178], [1.142, 3.848, 22.18], [1.618, 8.944, 24.133], [5.924, 9.701, 19.92], [1.662, 2.203, 20.386], [0.264, 7.219, 23.893], [1.361, 7.108, 22.195], [1.413, 1.668, 16.826], [5.596, 4.112, 21.514], [9.482, 1.965, 20.712], [1.53, 5.324, 24.203], [0.322, 0.332, 20.279], [5.931, 7.215, 16.562], [4.803, 5.612, 12.903], [4.152, 10.083, 15.095], [7.335, 4.754, 20.817], [8.357, 5.536, 22.434], [3.688, 0.5, 17.005], [9.717, 7.767, 16.835], [4.399, 8.601, 18.198], [0.773, 7.208, 19.994], [2.661, 5.469, 22.494], [0.15, 3.681, 23.874], [2.123, 5.182, 20.175], [8.02, 8.836, 22.84], [9.533, 1.716, 24.162], [3.235, 7.401, 17.037], [10.124, 10.651, 18.432], [8.028, 3.808, 18.512], [7.017, 10.63, 22.838], [0.093, 3.599, 20.269], [9.554, 5.507, 24.214], [-0.142, 9.623, 16.248], [5.034, 8.684, 22.056], [7.076, 7.275, 21.839], [0.156, 3.658, 18.348], [3.579, 7.06, 23.555], [3.945, 0.317, 22.741], [6.625, 5.918, 14.757], [7.579, 1.006, 13.487], [1.521, 10.262, 17.231], [0.104, 8.881, 20.403], [6.437, 2.247, 21.724], [0.325, 10.566, 23.768], [7.513, 8.819, 13.814], [5.842, 9.964, 16.043], [3.546, 6.218, 15.523], [8.934, 10.615, 17.088], [9.536, 4.964, 13.404], [7.6, 8.245, 12.437], [8.077, 8.911, 16.582], [6.678, 8.533, 15.469], [6.699, 5.871, 16.318], [1.917, 1.373, 12.979], [4.388, 3.993, 19.824], [9.621, 2.568, 13.329], [0.036, 2.747, 16.875], [5.291, 1.897, 18.299], [4.864, 6.488, 14.44], [2.779, 3.847, 18.088], [6.46, 6.745, 19.2], [10.4, 3.77, 13.846], [10.137, 10.556, 12.952], [4.994, 8.296, 14.385], [0.941, 6.697, 13.136], [6.272, 7.602, 11.981], [9.586, 7.06, 18.711], [3.274, 4.802, 19.161]]}, "run_times": ["melt and quench of 2 cells with the learned potential PET-MAD, 64 runs (168 atoms): 2,604 to 7,128 s each on 4 vCPUs (AMD EPYC, Intel Xeon).", "r²SCAN relaxation, 127 runs (168 atoms): 114 to 1,436 s each on 16 vCPUs (AMD EPYC, Intel Xeon).", "HSE06 single point, 4 runs (168 atoms): 409 to 771 s each on 16 vCPUs (AMD EPYC, Intel Xeon)."]}